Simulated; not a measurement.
{"formula": "C15H13Cl4N3Zn", "space_group": "Imm2", "property": "Bader charges", "method": {"name": "r²SCAN+rVV10, with Bader's analysis of the density", "program": "our DFT code", "known_error": "In our tests on over 100 crystals, our DFT code's and VASP's mean charges of an element differed by 0.01 e in the median, and by about 0.3 e at most, in perchlorates, where our DFT code's match a calculation with all the electrons."}, "notes": ["Sites are numbered by element in the order of the structure's list, and are given only where an element's atoms differ by 0.05 e or more.", "A Bader charge is not an oxidation state: in a salt it's usually smaller, and in an alloy it also counts how the atoms share the space.", "Our own script averages the atoms' charges, and gives any maximum of the density on a bond between two like atoms of a non-metal or metalloid to those atoms.", "The remaining notes are on the crystal's structure and ground state.", "In a crystal of molecules, the gap in r²SCAN+rVV10 was typically 35 to 45% narrower than by G₀W₀ in our tests."], "structure": {"cell": {"a": 6.847, "b": 13.557, "c": 9.363}, "sites": [["N", "2a", 0, 0, 0], ["N", "4d", 0, 0.1577, 0.1603], ["H", "2a", 0, 0, 0.5889], ["H", "4d", 0, 0.0859, 0.1948], ["H", "4d", 0, 0.1584, 0.7226], ["H", "4d", 0, 0.2053, 0.3688], ["H", "4d", 0, 0.2872, 0.8573], ["H", "4d", 0, 0.3833, 0.2962], ["H", "4d", 0, 0.4214, 0.0314], ["Zn", "2b", 0, 0.5, 0.7017], ["C", "2a", 0, 0, 0.7047], ["C", "4d", 0, 0.0849, 0.9283], ["C", "4d", 0, 0.0886, 0.7793], ["C", "4d", 0, 0.1738, 0.0185], ["C", "4d", 0, 0.2289, 0.2585], ["C", "4d", 0, 0.2704, 0.9706], ["C", "4d", 0, 0.3262, 0.2156], ["C", "4d", 0, 0.3464, 0.07], ["Cl", "4c", 0.2388, 0, 0.3514], ["Cl", "4d", 0, 0.356, 0.5801]], "relaxed_in": "r²SCAN+rVV10", "starting_structure": "a measured one from the Crystallography Open Database"}, "values": {"mean_charges_e": {"N": -1.33, "H": 0.18, "Zn": 1.16, "C": 0.22, "Cl": -0.7}, "charges_of_unlike_sites_e": {"H1": 0.13, "H2": 0.52, "H3": 0.1, "H4": 0.15, "H5": 0.12, "H6": 0.12, "H7": 0.12, "C1": -0.01, "C2": 0.61, "C3": -0.02, "C4": 0.51, "C5": 0.51, "C6": 0.02, "C7": 0.02, "C8": 0.0}, "mean_basin_volumes_Å3": {"N": 13.0, "H": 5.5, "Zn": 12.2, "C": 11.1, "Cl": 32.9}}, "ground_state": {"method": "r²SCAN+rVV10", "program": "our DFT code", "energy_above_hull_meV_per_atom": 201, "magnetic_order": "none"}, "notes_on_the_results": {"notes": ["The basins leave out 3% of the cell, where the density is under 0.001 electrons per bohr³."]}, "run_times": {"this_property": ["Our DFT code, r²SCAN+rVV10 single point with Bader charges (36 atoms, 96 k-points): 25 s on 16 vCPUs (AMD EPYC)."]}}